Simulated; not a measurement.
{"formula": "C14H17FN2O2S", "space_group": "P2_1", "property": "orbital make-up of the electronic states", "method": {"name": "r²SCAN+rVV10, with Löwdin's projections of the states", "program": "our DFT code", "known_error": "In our tests on 61 crystals, our DFT code and VASP agreed within 0.05 eV on a centre and 1 point on a share nine times in ten, but another choice of orbitals often changes a share by 10 to 60% of itself, and typically moves a centre by 0.1 eV, or by 0.3 for an early metal's d and 0.7 for a metal's p."}, "notes": ["Our DFT code projects the states on free atoms' orbitals, made orthogonal by Löwdin's method, and our own script averages over energy, so counts and shares are approximate.", "A shell's centre is the mean energy of the middle 80% of its filled states, over all its element's atoms, and its marks are the means around their 10% and 90% points. Its count includes its share of the bonds, so a formally empty shell has one too.", "What a shell has below the lowest energy that is counted, as in the 2s bands of N, O and F, is left out, so its count can be short.", "Energies are from the valence-band top, and states are counted down to −12 eV. A shell may have gaps between its marks, so its centre is a mean and needn't be a level. Weight in a distant band can pull a mark far out, and the centre too.", "The shares of the highest filled and the lowest empty state are means over any states that are degenerate with them. Those within 0.3 eV can differ, since a flatter band nearby can outweigh that state.", "The rest of the states lies in shells that aren't named, such as most elements' outer s, or in no orbital, as between the atoms.", "The remaining notes are on the crystal's structure and ground state.", "In a crystal of molecules, the gap in r²SCAN+rVV10 was typically 35 to 45% narrower than by G₀W₀ in our tests."], "structure": {"cell": {"a": 5.817, "b": 10.77, "c": 10.978, "beta": 102.02}, "sites": [["C", "2a", 0.0269, 0, 0.1613], ["C", "2a", 0.0457, 0.4748, 0.9655], ["C", "2a", 0.0711, 0.8524, 0.8493], ["C", "2a", 0.0956, 0.9004, 0.9776], ["C", "2a", 0.1102, 0.6046, 0.4291], ["C", "2a", 0.1368, 0.0954, 0.5461], ["C", "2a", 0.154, 0.3279, 0.2408], ["C", "2a", 0.2036, 0.737, 0.4492], ["C", "2a", 0.2389, 0.9539, 0.2286], ["C", "2a", 0.2768, 0.5115, 0.5051], ["C", "2a", 0.2813, 0.7692, 0.8524], ["C", "2a", 0.305, 0.8493, 0.0463], ["C", "2a", 0.3774, 0.8785, 0.1711], ["C", "2a", 0.3882, 0.1916, 0.9846], ["H", "2a", 0.0829, 0.5553, 0.7913], ["H", "2a", 0.0828, 0.8026, 0.3929], ["H", "2a", 0.1308, 0.1246, 0.4501], ["H", "2a", 0.1683, 0.2456, 0.2988], ["H", "2a", 0.2093, 0.512, 0.0187], ["H", "2a", 0.2013, 0.0002, 0.5578], ["H", "2a", 0.2009, 0.4185, 0.4991], ["H", "2a", 0.2205, 0.7607, 0.5475], ["H", "2a", 0.261, 0.155, 0.6081], ["H", "2a", 0.2306, 0.246, 0.9492], ["H", "2a", 0.2985, 0.9747, 0.3264], ["H", "2a", 0.3138, 0.3591, 0.2138], ["H", "2a", 0.3119, 0.5411, 0.6024], ["H", "2a", 0.3758, 0.7459, 0.4251], ["H", "2a", 0.3634, 0.1363, 0.0639], ["H", "2a", 0.4429, 0.5082, 0.4738], ["H", "2a", 0.423, 0.1319, 0.9102], ["O", "2a", 0.3269, 0.5795, 0.2357], ["O", "2a", 0.3277, 0.71, 0.766], ["N", "2a", 0.0036, 0.923, 0.7316], ["N", "2a", 0.4112, 0.7719, 0.9718], ["S", "2a", 0.0846, 0.5763, 0.26], ["F", "2a", 0.4183, 0.3341, 0.7625]], "relaxed_in": "r²SCAN+rVV10", "starting_structure": "a measured one from the Crystallography Open Database"}, "values": {"filled_shells": {"C 2p": {"electrons_per_atom": 2.8, "centre_eV": -4.98, "lower_mark_eV": -8.9, "upper_mark_eV": -1.7}, "H 1s": {"electrons_per_atom": 0.7, "centre_eV": -5.09, "lower_mark_eV": -9.1, "upper_mark_eV": -2.9}, "O 2p": {"electrons_per_atom": 4.7, "centre_eV": -3.23, "lower_mark_eV": -6.7, "upper_mark_eV": -0.6}, "N 2p": {"electrons_per_atom": 3.3, "centre_eV": -4.7, "lower_mark_eV": -9.6, "upper_mark_eV": -0.5}, "S 3p": {"electrons_per_atom": 2.6, "centre_eV": -4.69, "lower_mark_eV": -8.6, "upper_mark_eV": -0.5}, "F 2p": {"electrons_per_atom": 5.3, "centre_eV": -6.09, "lower_mark_eV": -9.4, "upper_mark_eV": -3.2}}, "shares_within_0.3_eV_of_the_valence_band_top_percent": {"C 2p": 39, "O 2p": 24, "N 2p": 19, "S 3p": 8, "H 1s": 4, "F 2p": 2, "the rest": 4}, "shares_within_0.3_eV_of_the_conduction_band_bottom_percent": {"C 2p": 72, "N 2p": 10, "O 2p": 9, "S 3p": 1, "H 1s": 1, "the rest": 7}, "shares_of_the_highest_filled_state_percent": {"C 2p": 54, "N 2p": 24, "O 2p": 13, "H 1s": 4, "F 2p": 3, "the rest": 1}, "shares_of_the_lowest_empty_state_percent": {"C 2p": 70, "N 2p": 10, "O 2p": 10, "S 3p": 1, "H 1s": 1, "the rest": 8}}, "ground_state": {"method": "r²SCAN+rVV10", "program": "our DFT code", "energy_above_hull_meV_per_atom": 244, "magnetic_order": "none"}, "run_times": {"this_property": ["Our DFT code, r²SCAN+rVV10 single point with density of states (74 atoms, 45 k-points, 360-point k-mesh for the density of states): 7.0 min on 16 vCPUs (Intel Xeon)."]}}